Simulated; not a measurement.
{"formula": "Ca4GeN4", "space_group": "P2_1/c", "property": "band gap", "method": {"name": "HSE06, without phonons or spin–orbit coupling, but for the values that name the coupling", "program": "dft", "known_error": "In our tests on 150 semiconductors to which it gave 1 to 4 eV, HSE06 missed the measured gap by 0.3 eV on average, and was up to about 1 eV too narrow in ionic ones."}, "values": {"band_gap_eV": 2.46, "gap_type": "direct", "valence_top_at": "Γ", "conduction_bottom_at": "Γ", "least_direct_gap_eV": 2.46, "band_gap_with_spin_orbit_eV": 2.46}, "structure": {"cell": {"a": 9.232, "b": 6.027, "c": 11.107, "beta": 116.35}, "sites": [["Ca", "4e", 0.0476, 0.0766, 0.3793], ["Ca", "4e", 0.155, 0.0837, 0.1547], ["Ca", "4e", 0.3533, 0.656, 0.2303], ["Ca", "4e", 0.4222, 0.2443, 0.4557], ["Ge", "4e", 0.2304, 0.6405, 0.4473], ["N", "4e", 0.0884, 0.7466, 0.5144], ["N", "4e", 0.1643, 0.0846, 0.8135], ["N", "4e", 0.3024, 0.612, 0.8839], ["N", "4e", 0.4036, 0.5188, 0.6096]], "relaxed_in": "r²SCAN", "starting_structure": "a measured one from the Crystallography Open Database"}, "ground_state": {"method": "r²SCAN", "program": "dft", "energy_above_hull_meV_per_atom": 0, "band_gap_eV": 1.84, "magnetic_order": "none"}, "notes_on_the_results": {"notes": ["Spin–orbit coupling doesn't change the gap in r²SCAN on this structure, and so is taken not to change HSE06's."]}, "run_times": {"this_property": ["HSE06 single point (36 atoms, 16 k-points): 27 s on 32 vCPUs (AMD EPYC).", "r²SCAN+SOC single point with band energies (36 atoms, 16 k-points, with a search for the band edges over many further k-points): 43 s on 16 vCPUs (AMD EPYC).", "Together these used 26 vCPU-minutes.", "Of these, the runs added for a study of the band edges with spin–orbit coupling (methods run: r²SCAN+SOC) used 11 vCPU-minutes.", "A calculation may also rest on runs that weren't added for it."]}}